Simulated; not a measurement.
{"material": "amorphous AlYO₃ on GaN", "family": "amorphous insulators on GaN and silicon carbide", "design": {"channel": "GaN", "host": "Y", "guest": "Al", "share": 0.5, "nitrogen": 0}, "what": "one cell of amorphous AlYO₃", "formula": "Al22Y22O66", "method": "Quenched from the melt with the learned potential PET-MAD, which also gave the vibrations, and relaxed with its cell in r²SCAN (our DFT code). The gap with vibrations is from one snapshot, so its difference from the gap at rest is noisy. A gap is at Γ. It passes over one filled level for every 20 anions, and up to as many empty ones that are spread over fewer than ten atoms. The optical permittivity is from r²SCAN in VASP.", "check_against_measurements": {"summary": "Barriers for holes were compared with 18 photoemission values from three groups, mostly of simple oxides on GaN. A change of insulator within one group's values was 0.63 eV off, against 1.03 eV for predicting no change, but among the metal oxides alone it was hardly better than predicting no change. Barriers for electrons failed the same check (1.6 eV off, no better than no change), and oxynitrides, the interface's own dipole and the other properties are unchecked.", "properties": {"barrier for holes": {"bar": "missed, with an error in a change of 0.63 eV, where 0.5 was allowed and predicting no change gives 1.03", "least_change_taken_as_resolved": "0.65 eV"}}, "failed": {"barrier for electrons": "an error in a change of 1.63 eV, against a bar of 0.50 and 1.60 for predicting no change"}}, "known_limit": "Against 12 measured cases on GaN and SiC, ten of this method's conduction edges were within about 0.8 eV, as often high as low. MgO's was about 3 eV too low, and that of an oxide of Al and Ti 1.5 eV too high. So a change in the barrier for electrons between insulators was no better than predicting none.", "caveats": ["By our own rule, a cell is partly crystallised if its cations' strongest Bragg peak is over half a perfect crystal's. Glassy ones have 0.15 to 0.4 of it, and some lie between.", "The hybrid's gaps of these glasses can miss those of real films by about 2 eV either way. Silica's is 9.9 eV against a measured 8.9 (Afanas'ev and Stesmans, 2000), and MgO's barriers on GaN are 2.3 eV for holes and 0.1 for electrons, against a measured 1.2 and 2.8 (Supardan and colleagues, 2019)."], "quench_ps": 14.1, "partly_crystallised": false, "density_g_cm3": 4.076, "optical_permittivity_zz": 3.251, "gap_ev": {"r2scan": 4.328, "hse06": 5.336, "dielectric_dependent_pbe0": 6.613, "dielectric_dependent_pbe0_with_vibrations": 6.151}, "cations": {"Al": {"anions_around": 4.182, "median_bond_angstrom": 1.779}, "Y": {"anions_around": 6.364, "median_bond_angstrom": 2.316}}, "largest_force_left_ev_angstrom": 0.033, "structure_from_learned_potential": {"lattice_angstrom": [[11.403, 0.0, 0.0], [0.0, 11.403, 0.0], [0.0, 0.0, 11.403]], "sites_fractional": [["Y", 0.5594, 0.7559, 0.3777], ["O", 0.8677, 0.7845, 0.1092], ["O", 0.9418, 0.304, 0.4171], ["Y", 0.5475, 0.9527, 0.1191], ["Al", 0.3306, 0.0699, 0.5563], ["Y", 0.0343, 0.949, 0.4927], ["O", 0.7686, 0.7721, 0.8411], ["Al", 0.0798, 0.2231, 0.4216], ["Al", 0.4495, 0.3119, 0.0075], ["O", 0.2301, 0.9639, 0.4771], ["Al", 0.5416, 0.8802, 0.6008], ["O", 0.1904, 0.4184, 0.1796], ["Y", 0.2834, 0.7645, 0.4977], ["Al", 0.7313, 0.7403, 0.1661], ["Al", 0.3134, 0.9763, 0.3398], ["Al", 0.2889, 0.3089, 0.2295], ["O", 0.9501, 0.3255, 0.7385], ["Y", 0.4532, 0.6514, 0.0651], ["Al", 0.1261, 0.04, 0.7965], ["O", 0.1486, 0.3701, 0.4665], ["O", 0.8571, 0.1302, 0.9419], ["O", 0.2383, 0.9991, 0.2076], ["O", 0.7708, 0.5509, 0.0279], ["Y", 0.1296, 0.3188, 0.0197], ["O", 0.3032, 0.7813, 0.7149], ["O", 0.0438, 0.1836, 0.1185], ["Al", 0.8807, 0.2753, 0.8862], ["O", 0.5771, 0.1063, 0.2485], ["O", 0.4313, 0.9767, 0.6228], ["O", 0.0086, 0.9747, 0.1326], ["O", 0.4577, 0.1215, 0.8222], ["O", 0.5361, 0.4156, 0.4925], ["O", 0.5074, 0.6294, 0.2432], ["Y", 0.652, 0.4827, 0.9054], ["Y", 0.901, 0.6672, 0.9588], ["Y", 0.7518, 0.0064, 0.3616], ["O", 0.7343, 0.3206, 0.8596], ["O", 0.0838, 0.7041, 0.9043], ["O", 0.3436, 0.5167, 0.6819], ["O", 0.1065, 0.7757, 0.2181], ["Al", 0.1117, 0.0924, 0.2243], ["O", 0.7074, 0.3494, 0.2134], ["O", 0.0209, 0.9519, 0.7178], ["O", 0.7928, 0.1081, 0.1732], ["Y", 0.2096, 0.862, 0.0707], ["Y", 0.8313, 0.208, 0.5654], ["O", 0.0296, 0.0819, 0.3553], ["O", 0.3915, 0.0848, 0.4088], ["Y", 0.5934, 0.4775, 0.301], ["O", 0.0603, 0.1719, 0.5754], ["Al", 0.6497, 0.4885, 0.565], ["O", 0.084, 0.1786, 0.845], ["O", 0.5383, 0.6616, 0.8905], ["Al", 0.0115, 0.4381, 0.4465], ["O", 0.4756, 0.7444, 0.5498], ["O", 0.7643, 0.6171, 0.2539], ["Y", 0.4569, 0.662, 0.7203], ["O", 0.259, 0.6599, 0.0755], ["O", 0.6241, 0.7661, 0.0579], ["O", 0.8544, 0.5617, 0.7854], ["O", 0.3249, 0.2631, 0.083], ["O", 0.201, 0.4779, 0.9061], ["O", 0.4017, 0.3339, 0.8515], ["Al", 0.9705, 0.8444, 0.2092], ["O", 0.8254, 0.7508, 0.6093], ["O", 0.9423, 0.3585, 0.9984], ["O", 0.254, 0.0818, 0.7094], ["O", 0.2719, 0.5924, 0.4155], ["O", 0.5664, 0.8402, 0.7495], ["Al", 0.1495, 0.5946, 0.9896], ["Y", 0.1193, 0.7842, 0.7379], ["Al", 0.9169, 0.0981, 0.0818], ["Y", 0.649, 0.139, 0.8699], ["O", 0.4095, 0.3524, 0.3169], ["O", 0.6789, 0.5935, 0.4551], ["Al", 0.2918, 0.4299, 0.7953], ["Y", 0.8171, 0.9356, 0.6899], ["O", 0.225, 0.3173, 0.7159], ["Al", 0.8845, 0.4545, 0.679], ["O", 0.1935, 0.9356, 0.8863], ["Al", 0.7635, 0.6701, 0.7205], ["O", 0.3875, 0.8422, 0.3364], ["O", 0.9872, 0.5374, 0.3303], ["O", 0.6674, 0.8587, 0.2526], ["Al", 0.6252, 0.8055, 0.9014], ["Y", 0.8739, 0.4597, 0.1629], ["O", 0.6454, 0.9007, 0.494], ["Al", 0.087, 0.2515, 0.7051], ["O", 0.6991, 0.173, 0.4435], ["O", 0.638, 0.5762, 0.6964], ["Y", 0.1607, 0.5923, 0.2529], ["O", 0.8622, 0.015, 0.5273], ["O", 0.3903, 0.2206, 0.5864], ["O", 0.3984, 0.8654, 0.0232], ["O", 0.0273, 0.5644, 0.0795], ["Y", 0.3877, 0.9465, 0.818], ["O", 0.7451, 0.1039, 0.7115], ["O", 0.9572, 0.5226, 0.5624], ["O", 0.5018, 0.4582, 0.0312], ["Al", 0.6685, 0.2051, 0.1681], ["Y", 0.3267, 0.4267, 0.5028], ["Al", 0.3589, 0.2123, 0.7417], ["O", 0.5762, 0.2209, 0.0384], ["O", 0.7622, 0.3941, 0.6063], ["O", 0.0974, 0.7697, 0.5494], ["Y", 0.8667, 0.6663, 0.4336], ["O", 0.9086, 0.8468, 0.3518], ["O", 0.6171, 0.9599, 0.9414], ["O", 0.1935, 0.21, 0.3042], ["Y", 0.52, 0.2149, 0.4195]]}, "structure_after_r2scan": {"lattice_angstrom": [[11.225, -0.099, -0.183], [-0.099, 11.556, -0.022], [-0.183, -0.022, 11.326]], "sites_fractional": [["Y", 0.563, 0.7542, 0.3894], ["O", 0.8627, 0.7968, 0.1053], ["O", 0.9459, 0.3101, 0.4254], ["Y", 0.5519, 0.9539, 0.121], ["Al", 0.3326, 0.0592, 0.5521], ["Y", 0.0342, 0.9516, 0.489], ["O", 0.7539, 0.7715, 0.8323], ["Al", 0.0832, 0.227, 0.4259], ["Al", 0.4593, 0.3234, 0.0287], ["O", 0.2322, 0.9573, 0.4702], ["Al", 0.5307, 0.8747, 0.6143], ["O", 0.1849, 0.4187, 0.1771], ["Y", 0.2671, 0.7571, 0.4847], ["Al", 0.7311, 0.7482, 0.1708], ["Al", 0.3203, 0.9684, 0.3367], ["Al", 0.2853, 0.3126, 0.2281], ["O", 0.9578, 0.3265, 0.7494], ["Y", 0.4502, 0.6566, 0.0735], ["Al", 0.1217, 0.0092, 0.7866], ["O", 0.1592, 0.3681, 0.4699], ["O", 0.8423, 0.1469, 0.9522], ["O", 0.2421, 0.0045, 0.2075], ["O", 0.7682, 0.5499, 0.0167], ["Y", 0.1331, 0.3223, 0.0123], ["O", 0.2546, 0.7308, 0.6793], ["O", 0.0506, 0.1895, 0.1171], ["Al", 0.8723, 0.2849, 0.8885], ["O", 0.5804, 0.1109, 0.2465], ["O", 0.4345, 0.9821, 0.6383], ["O", 0.0103, 0.9832, 0.1311], ["O", 0.4446, 0.1402, 0.8323], ["O", 0.5463, 0.4139, 0.4857], ["O", 0.516, 0.6388, 0.2493], ["Y", 0.6294, 0.4792, 0.9042], ["Y", 0.8954, 0.6769, 0.9586], ["Y", 0.7553, 0.0151, 0.3594], ["O", 0.728, 0.3288, 0.8482], ["O", 0.0766, 0.7084, 0.8879], ["O", 0.3511, 0.4888, 0.6794], ["O", 0.1023, 0.781, 0.2201], ["Al", 0.1168, 0.0974, 0.2255], ["O", 0.7206, 0.3495, 0.2173], ["O", 0.0225, 0.9171, 0.7006], ["O", 0.7981, 0.1079, 0.1798], ["Y", 0.2093, 0.8647, 0.0712], ["Y", 0.8357, 0.2142, 0.57], ["O", 0.0315, 0.0881, 0.355], ["O", 0.4107, 0.0656, 0.4141], ["Y", 0.5905, 0.4758, 0.2824], ["O", 0.0618, 0.1763, 0.5786], ["Al", 0.6582, 0.494, 0.5601], ["O", 0.0629, 0.1396, 0.8353], ["O", 0.5219, 0.6515, 0.8949], ["Al", 0.0238, 0.4412, 0.4541], ["O", 0.4623, 0.7468, 0.5523], ["O", 0.7754, 0.6243, 0.248], ["Y", 0.4316, 0.6565, 0.7189], ["O", 0.2548, 0.6662, 0.0726], ["O", 0.6238, 0.7717, 0.057], ["O", 0.8737, 0.5742, 0.7794], ["O", 0.3254, 0.2685, 0.0831], ["O", 0.2064, 0.4855, 0.9034], ["O", 0.4403, 0.3778, 0.8803], ["Al", 0.9694, 0.8558, 0.2066], ["O", 0.8495, 0.7421, 0.614], ["O", 0.9455, 0.3645, 0.9991], ["O", 0.2455, 0.0671, 0.6996], ["O", 0.2749, 0.5871, 0.4054], ["O", 0.5325, 0.8282, 0.763], ["Al", 0.1459, 0.6038, 0.9755], ["Y", 0.0593, 0.7163, 0.6883], ["Al", 0.9191, 0.1054, 0.083], ["Y", 0.6465, 0.1468, 0.8669], ["O", 0.414, 0.3534, 0.3107], ["O", 0.6871, 0.6038, 0.4567], ["Al", 0.3084, 0.4237, 0.8092], ["Y", 0.8082, 0.9347, 0.6742], ["O", 0.2288, 0.2946, 0.7682], ["Al", 0.9027, 0.4584, 0.6847], ["O", 0.2074, 0.9419, 0.8959], ["Al", 0.7645, 0.6674, 0.716], ["O", 0.3865, 0.8348, 0.3287], ["O", 0.9916, 0.5364, 0.3355], ["O", 0.6649, 0.8608, 0.2611], ["Al", 0.6142, 0.8016, 0.9005], ["Y", 0.8748, 0.4667, 0.1578], ["O", 0.6558, 0.8923, 0.5312], ["Al", 0.0849, 0.2345, 0.7197], ["O", 0.6984, 0.1745, 0.4476], ["O", 0.6351, 0.5765, 0.6945], ["Y", 0.1569, 0.5962, 0.2423], ["O", 0.8648, 0.0251, 0.5246], ["O", 0.3756, 0.2149, 0.5809], ["O", 0.4002, 0.8656, 0.0332], ["O", 0.027, 0.5757, 0.0731], ["Y", 0.3938, 0.9583, 0.8374], ["O", 0.7489, 0.1045, 0.715], ["O", 0.9969, 0.5257, 0.5826], ["O", 0.5158, 0.4621, 0.083], ["Al", 0.6777, 0.2083, 0.1705], ["Y", 0.339, 0.4303, 0.4925], ["Al", 0.3412, 0.1935, 0.7308], ["O", 0.5844, 0.2289, 0.0407], ["O", 0.78, 0.408, 0.5998], ["O", 0.0692, 0.7586, 0.4979], ["Y", 0.8829, 0.6769, 0.4245], ["O", 0.9015, 0.8618, 0.3452], ["O", 0.6004, 0.9628, 0.9335], ["O", 0.2006, 0.2124, 0.3093], ["Y", 0.5197, 0.2151, 0.4154]]}, "run_times": ["r²SCAN and HSE06 on the channel's crystal in our DFT code (4 atoms): 11 s on 16 vCPUs (Intel Xeon).", "melt, quench and vibrations of the glass with PET-MAD, 6 runs (110 atoms): 1,494 to 2,301 s each on 4 vCPUs (AMD EPYC).", "r²SCAN relaxation of the glass in our DFT code, 6 runs (110 atoms): 90 to 662 s each on 16 vCPUs (AMD EPYC, Intel Xeon).", "levels of the glass in our DFT code, once with HSE06 and twice with dielectric-dependent PBE0, 6 runs (110 atoms): 173 to 328 s each on 16 vCPUs (AMD EPYC, Intel Xeon).", "melt and quench of the insulator on the channel with PET-MAD, 10 runs (292 atoms): 1,172 to 1,667 s each on 16 vCPUs (AMD EPYC).", "r²SCAN relaxation of the stack in our DFT code, 10 runs (382 atoms): 294 to 657 s each on 16 vCPUs (AMD EPYC, Intel Xeon)."]}